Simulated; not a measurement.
{"formula": "NdZnPO", "space_group": "R-3m", "property": "orbital make-up of the electronic states", "method": {"name": "r²SCAN, with Löwdin's projections of the states", "program": "our DFT code", "known_error": "In our tests on 61 crystals, our DFT code and VASP agreed within 0.05 eV on a centre and 1 point on a share nine times in ten, but another choice of orbitals often changes a share by 10 to 60% of itself, and typically moves a centre by 0.1 eV, or by 0.3 for an early metal's d and 0.7 for a metal's p."}, "notes": ["Our DFT code projects the states on free atoms' orbitals, made orthogonal by Löwdin's method, and our own script averages over energy, so counts and shares are approximate.", "A shell's centre is the mean energy of the middle 80% of its filled states, over all its element's atoms, and its marks are the means around their 10% and 90% points. Its count includes its share of the bonds, so a formally empty shell has one too.", "What a shell has below the lowest energy that is counted, as in the 2s bands of N, O and F, is left out, so its count can be short.", "In our tests against measurement (in arXiv:1505.05245 and arXiv:2007.11150), r²SCAN put the d states of Zn and Cd 1.6 to 3.2 eV too high.", "Energies are from the valence-band top, and states are counted down to −12 eV, or −17 for Zn 3d. A shell may have gaps between its marks, so its centre is a mean and needn't be a level. Weight in a distant band can pull a mark far out, and the centre too.", "The shares of the highest filled and the lowest empty state are means over any states that are degenerate with them. Those within 0.3 eV can differ, since a flatter band nearby can outweigh that state.", "The rest of the states lies in shells that aren't named, such as most elements' outer s, or in no orbital, as between the atoms. Most metals' empty p shells aren't projected on, so their neighbours' counts and shares take in part of that weight.", "The d shell of Nd is wide enough to take in part of the neighbours' states, so its weight in the filled states can be too high.", "The remaining notes are on the crystal's structure and ground state.", "Nd is calculated as trivalent, with its 4f electrons held in the core, so their moment and levels are left out. Its PAW file is pslibrary's, regenerated with an added f projector that was set by agreement with VASP.", "The gap in r²SCAN is typically 20 to 30% too narrow, by our tests."], "caution": "The crystal's structure or ground state is in some doubt; see the notes after the results.", "values": {"filled_shells": {"Nd 5d": {"electrons_per_atom": 1.5, "centre_eV": -4.25, "lower_mark_eV": -7.0, "upper_mark_eV": -1.9}, "Zn 3d": {"electrons_per_atom": 10.0, "centre_eV": -7.26, "lower_mark_eV": -7.5, "upper_mark_eV": -6.8}, "P 3p": {"electrons_per_atom": 4.5, "centre_eV": -2.76, "lower_mark_eV": -6.0, "upper_mark_eV": -1.0}, "O 2p": {"electrons_per_atom": 4.8, "centre_eV": -4.08, "lower_mark_eV": -4.9, "upper_mark_eV": -2.9}}, "shares_within_0.3_eV_of_the_valence_band_top_percent": {"P 3p": 83, "Nd 5d": 6, "Zn 3d": 5, "O 2p": 3, "the rest": 3}, "shares_within_0.3_eV_of_the_conduction_band_bottom_percent": {"Nd 5d": 66, "O 2p": 8, "P 3p": 4, "the rest": 21}, "shares_of_the_highest_filled_state_percent": {"P 3p": 86, "Zn 3d": 5, "O 2p": 4, "Nd 5d": 3, "the rest": 2}, "shares_of_the_lowest_empty_state_percent": {"Nd 5d": 82, "O 2p": 7, "P 3p": 1, "the rest": 10}}, "structure": {"cell": {"a": 3.979, "c": 31.129}, "sites": [["Nd", "6c", 0, 0, 0.1186], ["Zn", "6c", 0, 0, 0.3039], ["P", "6c", 0, 0, 0.3853], ["O", "6c", 0, 0, 0.1949]], "relaxed_in": "r²SCAN", "starting_structure": "a calculated one from the Materials Project"}, "ground_state": {"method": "r²SCAN", "program": "our DFT code", "energy_above_hull_meV_per_atom": 0, "magnetic_order_without_4f_moments": "none"}, "notes_on_the_results": {"notes": ["The remaining notes are on the crystal's structure and ground state.", "Learned potentials relaxed some other structures of this formula and put them higher, and DFT didn't calculate them, so one may still be lower."]}, "run_times": {"this_property": ["Our DFT code, r²SCAN single point with density of states (8 atoms, 8×8×8 k-mesh, 16×16×16 k-mesh for the density of states): 16 s on 16 vCPUs (AMD EPYC)."]}}